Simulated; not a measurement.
{"formula": "CeNi3", "space_group": "P6_3/mmc", "property": "orbital make-up of the electronic states", "method": {"name": "r²SCAN, with Löwdin's projections of the states", "program": "our DFT code", "known_error": "In our tests on 61 crystals, our DFT code and VASP agreed within 0.05 eV on a centre and 1 point on a share nine times in ten, but another choice of orbitals often changes a share by 10 to 60% of itself, and typically moves a centre by 0.1 eV, or by 0.3 for an early metal's d and 0.7 for a metal's p."}, "notes": ["Our DFT code projects the states on free atoms' orbitals, made orthogonal by Löwdin's method, and our own script averages over energy, so counts and shares are approximate.", "A shell's centre is the mean energy of the middle 80% of its filled states, over all its element's atoms, and its marks are the means around their 10% and 90% points. Its count includes its share of the bonds, so a formally empty shell has one too.", "Energies are from the Fermi level, and states are counted down to −12 eV, or −17 for Ce 5d. A shell may have gaps between its marks, so its centre is a mean and needn't be a level. Weight in a distant band can pull a mark far out, and the centre too.", "Densities of states are of both spins, and are converged to about 5%, except beside narrow peaks and in dips. Those at the Fermi level are averaged over about 0.1 eV, so beside a steep edge they take in its tail.", "The rest of the states lies in shells that aren't named, such as most elements' outer s, or in no orbital, as between the atoms. Most metals' empty p shells aren't projected on, so their neighbours' counts and shares take in part of that weight.", "The d shell of Ce is wide enough to take in part of the neighbours' states, so its weight in the filled states and at the Fermi level can be too high.", "These states are calculated without spin–orbit coupling, which would split Ce 4f.", "The remaining notes are on the crystal's structure and ground state.", "r²SCAN leaves the 4f electron of trivalent Ce at the Fermi level, which can make an insulator a metal. A partly filled 4f shell has several states in r²SCAN, and a calculation can end in one that is up to 0.1 eV per atom above the lowest."], "caution": "The crystal's structure or ground state is in some doubt; see the notes after the results.", "structure": {"cell": {"a": 4.888, "c": 16.415}, "sites": [["Ce", "2c", "1/3", "2/3", 0.25], ["Ce", "4f", "1/3", "2/3", 0.0419], ["Ni", "2a", 0, 0, 0], ["Ni", "2b", 0, 0, 0.25], ["Ni", "2d", "1/3", "2/3", 0.75], ["Ni", "12k", 0.166, 0.332, 0.6272]], "relaxed_in": "r²SCAN", "starting_structure": "a measured one from the Crystallography Open Database"}, "values": {"filled_shells": {"Ce 5d": {"electrons_per_atom": 2.8, "centre_eV": -2.92, "lower_mark_eV": -5.0, "upper_mark_eV": -0.7}, "Ce 4f": {"electrons_per_atom": 1.1, "centre_eV": -1.22, "lower_mark_eV": -3.0, "upper_mark_eV": -0.1}, "Ni 3d": {"electrons_per_atom": 8.8, "centre_eV": -2.07, "lower_mark_eV": -3.5, "upper_mark_eV": -0.7}}, "states_at_the_fermi_level_per_eV_per_atom": 0.91, "mean_states_per_eV_per_atom_in_ranges_from_the_fermi_level": {"−1.5 to 0 eV": 1.81, "−0.3 to 0 eV": 1.09, "0 to 0.3 eV": 1.51, "0 to 1.5 eV": 2.68}, "shares_at_the_fermi_level_percent": {"Ce 4f": 38, "Ni 3d": 37, "Ce 5d": 13, "the rest": 12}, "states_at_the_fermi_level_per_eV_per_atom_of_its_element": {"Ce 5d": 0.49, "Ce 4f": 1.37, "Ni 3d": 0.45}}, "ground_state": {"method": "r²SCAN", "program": "our DFT code", "energy_above_hull_meV_per_atom": 0, "magnetic_order": "ferromagnetic", "kind_of_order_is_decided_in_this_method": false}, "notes_on_the_results": {"notes": ["Within 1.5 eV of the Fermi level the density of states, per eV and atom and averaged over about 0.1 eV, is highest (5.58) at +0.75 eV. It stays above half of that from +0.33 to +0.97 eV. Within 1.5 eV of the Fermi level it is lowest (0.91) at the Fermi level.", "The remaining notes are on the crystal's structure and ground state.", "The magnetic order is undecided, since the lowest states are too close to rank with confidence. DFT often gives a metal weak moments that the real one lacks, so this one's may not be real."]}, "run_times": {"this_property": ["Our DFT code, r²SCAN single point with density of states (24 atoms, 243 k-points, 1,024-point k-mesh for the density of states, spin-polarised): 2.9 min on 16 vCPUs (AMD EPYC)."]}}